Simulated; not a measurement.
{"formula": "ZnInGaSe2S2", "space_group": "C2", "property": "a calculation that gave no result", "of": {"calculation": "a switching path"}, "method": {"name": "a switching path, for the crystal as relaxed in r²SCAN", "program": "The DFT code for the ground state"}, "notes": ["The remaining notes are on the crystal's structure and ground state.", "The gap in r²SCAN is typically 20 to 30% too narrow, by our tests."], "structure": {"cell": {"a": 7.875, "b": 10.731, "c": 5.643, "beta": 134.23}, "sites": [["Zn", "2a", 0, 0, 0], ["In", "2a", 0, 0.5042, 0], ["Ga", "2b", 0, 0.7602, 0.5], ["Se", "4c", 0.2279, 0.1433, 0.4767], ["S", "4c", 0.2326, 0.8715, 0.9844]], "relaxed_in": "r²SCAN", "starting_structure": "a calculated one from the Open Quantum Materials Database"}, "ground_state": {"method": "r²SCAN", "program": "dft", "energy_above_hull_meV_per_atom": 18, "magnetic_order": "none"}, "notes_on_the_results": {"notes": ["The polarisation would be the change from a reference, a non-polar structure halfway to the reversed crystal, and each one that DFT was given couldn't be relaxed, or changed too far as it relaxed. The search found only far references, which take a large shear, or a shift of over 1.2 Å for some atom or 0.56 Å as a root mean square. A real crystal may well not switch by so long a route. Of five far references that were found, DFT was given only the nearest two."]}, "run_times": {"this_calculation": ["The learned potential PET-OMat, screening of polarisation-switching paths (7 atoms, 5 paths): 14 s on 4 vCPUs (Intel Xeon).", "r²SCAN relaxation, 4 runs (7 atoms): from 18 s (245 k-points, 5 steps) to 26 s (245 k-points, 6 steps) on 4 vCPUs (AMD EPYC), summing to 89 s.", "r²SCAN relaxation (7 atoms, 600 k-points, 5 steps): 15 s on 16 vCPUs (AMD EPYC).", "r²SCAN single point (7 atoms, 600 k-points): 13 s on 4 vCPUs (AMD EPYC).", "Together these used 12 vCPU-minutes."]}}